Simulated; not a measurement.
{"formula": "SrBe(OH)4", "space_group": "I4_1/acd", "property": "relaxed structure and formation energy", "method": {"name": "r²SCAN", "program": "dft", "known_error": "On oxides and halides in our tests, it missed measured formation enthalpies by 0.07 eV per atom and volumes by 1% on average. Its competing phases and elements may have used any of our builds. Put on one zero, their energies agreed within 0.13 meV per atom in nine of ten, but about one magnetic run in fifty ended in another state."}, "notes": ["The hull is built from a list of measured and predicted phases of these elements, in the same method. Most of those were relaxed by a learned potential and then loosely by DFT, which in a few left the potential's cell as it was.", "The formation energy leaves out zero-point energy, which matters with so much hydrogen.", "A label such as Sr1 counts that element's sites, in the structure's order.", "The formation energy is relative to fcc Sr (ferromagnetic in r²SCAN, unlike the real metal; the moments lower that metal by about 8 meV per Sr atom), hcp Be, O₂ molecules and H₂ molecules.", "Our list of phases has no other structure of this formula, so none was compared.", "The gap in r²SCAN is typically 20 to 30% too narrow, by our tests."], "values": {"formation_energy_eV_per_atom": -1.908, "energy_above_hull_meV_per_atom": 0, "cohesive_energy_eV_per_atom": 4.54, "band_gap_eV": 5.0, "gap_is_direct": true, "least_direct_gap_eV": 5.0, "density_g_per_cm3": 2.84, "volume_Å3_per_atom": 9.64, "magnetic_order": "none", "dimensions_of_bonding": 3, "is_polar": false, "nearest_neighbours_Å": {"O–H": 0.96, "Be–O": 1.63, "Sr–O": 2.55}, "neighbours": {"Sr1": "8 O (4 at 2.55 and 4 at 2.73 Å)", "Sr2": "8 O (4 at 2.58 and 4 at 2.60 Å)", "Be": "4 O (2 at 1.63 and 2 at 1.64 Å) [BeO₄ tetrahedron, angles 106 to 115°]", "O1 and O2": "1 H at 0.96 Å, 1 Be at 1.63 to 1.64 Å and 2 Sr at 2.55 to 2.73 Å", "H1": "1 O at 0.96 Å, facing 1 O at 2.44 Å (O–H···O 124°)", "H2": "1 O at 0.96 Å, facing 1 O at 2.60 Å (O–H···O 149°)"}, "shortest_distances_of_other_pairs_Å": {"Sr–Be": 3.21}, "lowest_mixture_of_other_formulas": [{"formula": "Sr(OH)2·H2O", "space_group": "Pmc2_1", "share_of_atoms": 0.8, "formation_energy_eV_per_atom": -1.638, "structure_is_from": "the Materials Project"}, {"formula": "BeO", "space_group": "P6_3mc", "share_of_atoms": 0.2, "formation_energy_eV_per_atom": -2.978, "structure_is_from": "the Materials Project"}], "energy_above_that_mixture_meV_per_atom": -2}, "measured": ["Measured at an unlisted temperature: a = 9.554 Å and c = 17.154 Å (Littlefield et al., Dalton Transactions, 2010; COD 7014430). The relaxed volume is 1.6% smaller. In the measured cell, the relaxed fractional coordinates put every atom but H within 0.05 Å of its measured place, and every H within 0.24 Å. A measured place of H is often rough, above all where it was found with X-rays, which hardly see H and put it too near the atom that it is bonded to.", "Measured: volume 9.79 Å³/atom (293 K, diffraction)."], "structure": {"origin_choice": 2, "cell": {"a": 9.492, "c": 17.11}, "sites": [["Sr", "8a", 0, 0.25, 0.375], ["Sr", "8b", 0, 0.25, 0.125], ["Be", "16e", 0.0353, 0, 0.25], ["O", "32g", 0.0636, 0.0031, 0.8285], ["O", "32g", 0.1053, 0.1227, 0.0053], ["H", "32g", 0.1005, 0.0294, 0.984], ["H", "32g", 0.1633, 0.0111, 0.8196]], "relaxed_in": "r²SCAN", "before_relaxation": {"source": "a measured one from the Crystallography Open Database", "space_group": "I4_1/acd", "origin_choice": 2, "cell": {"a": 9.554, "c": 17.154}, "sites": [["Sr", "8a", 0, 0.25, 0.375], ["Sr", "8b", 0, 0.25, 0.125], ["Be", "16e", 0.0329, 0, 0.25], ["O", "32g", 0.0648, 0.0039, 0.8288], ["O", "32g", 0.106, 0.1269, 0.0044], ["H", "32g", 0.112, 0.051, 0.985], ["H", "32g", 0.147, 0.01, 0.819]]}}, "notes_on_the_results": {"notes": ["DFT reaches this structure both by itself and after a learned potential has taken the relaxation's first steps. No distortion of lower symmetry was looked for, except any that an order of spins or orbitals brings, so the crystal may be unstable against one.", "Through its 8 O, each Sr shares edges with 2 Sr and 4 Be, and corners with 4 Sr. Through its 4 O, Be shares edges with 4 Sr.", "The relaxed crystal is itself among the listed phases, one from the Materials Project, and the Materials Project or the COD lists a sample in its space group.", "No moments survive from a start with parallel spins.", "The band gap is direct, at Γ."]}, "run_times": {"relaxation_and_ground_state": ["The learned potential PET-MAD, first guess at the structure, which DFT may not use (80 atoms): 17 s on 4 vCPUs (AMD EPYC).", "r²SCAN single point, 3 runs (80 atoms): from 10 s to 15 s (both of those: 16 k-points, spin-polarised) on 16 vCPUs (AMD EPYC), summing to 39 s.", "r²SCAN relaxation, 2 runs (80 atoms): 13 s (2×2×2 k-mesh, 8 steps) and 14 s (16 k-points, 6 steps) on 16 vCPUs (AMD EPYC).", "r²SCAN single point with band energies, 2 runs (80 atoms, 16 k-points): 9 s (bands at 3 k-points) and 22 s (bands at 31 k-points) on 16 vCPUs (AMD EPYC).", "Together these used 27 vCPU-minutes."]}}